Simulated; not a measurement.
{"formula": "Sc8Te3", "space_group": "C2/m", "property": "a calculation that gave no result", "of": {"calculation": "the analysis of the shells"}, "method": {"name": "the analysis of the shells, for the crystal as relaxed in r²SCAN", "program": "dft"}, "caution": "The crystal's structure or ground state is in some doubt; see the notes after the results.", "structure": {"cell": {"a": 29.044, "b": 3.86, "c": 22.417, "beta": 122.62}, "sites": [["Sc", "4i", 0.0073, 0, 0.4124], ["Sc", "4i", 0.0116, 0, 0.932], ["Sc", "4i", 0.0619, 0, 0.7846], ["Sc", "4i", 0.1509, 0, 0.69], ["Sc", "4i", 0.1676, 0, 0.348], ["Sc", "4i", 0.2017, 0, 0.9709], ["Sc", "4i", 0.2392, 0, 0.5424], ["Sc", "4i", 0.2773, 0, 0.8972], ["Sc", "4i", 0.288, 0, 0.3668], ["Sc", "4i", 0.3023, 0, 0.7453], ["Sc", "4i", 0.3282, 0, 0.1545], ["Sc", "4i", 0.3664, 0, 0.5627], ["Sc", "4i", 0.4077, 0, 0.0888], ["Sc", "4i", 0.426, 0, 0.9312], ["Sc", "4i", 0.4373, 0, 0.4466], ["Sc", "4i", 0.4602, 0, 0.785], ["Te", "4i", 0.0562, 0, 0.3267], ["Te", "4i", 0.1048, 0, 0.1868], ["Te", "4i", 0.1303, 0, 0.5377], ["Te", "4i", 0.1308, 0, 0.0301], ["Te", "4i", 0.2595, 0, 0.2207], ["Te", "4i", 0.4251, 0, 0.3069]], "relaxed_in": "r²SCAN", "starting_structure": "a calculated one from the Materials Project"}, "ground_state": {"method": "r²SCAN", "program": "dft", "energy_above_hull_meV_per_atom": 0, "magnetic_order": "ferrimagnetic", "kind_of_order_is_decided_in_this_method": false}, "notes_on_the_results": {"notes": ["The DFT code has no result, since this run didn't finish.", "The remaining notes are on the crystal's structure and ground state.", "The magnetic order is undecided, since the lowest states are too close to rank with confidence. DFT often gives a metal weak moments that the real one lacks, so this one's may not be real."]}, "run_times": {"this_calculation": ["r²SCAN single point with density of states (44 atoms, 9×9×9 k-mesh, 17×17×17 k-mesh for the density of states, spin-polarised): 4.4 h on 32 vCPUs (Intel Xeon).", "r²SCAN single point with density of states, out of memory (44 atoms, 14×14×14 k-mesh, 17×17×17 k-mesh for the density of states, spin-polarised): 35 s on 16 vCPUs (AMD EPYC).", "Together these used 139 vCPU-hours."]}}